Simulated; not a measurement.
{"property": "core-level binding energies and their shifts (XPS)", "surface": "amorphous SiO₂ with 4.1 OH per nm²", "species": "ZrCl4 (zirconium tetrachloride), adsorbed whole. Its Zr is bonded to 2 O of the surface. It accepts 1 hydrogen bond.", "structure_from": "r²SCAN+rVV10 in our DFT code relaxed it, after a search with a learned potential. It's the lowest structure found in which the adsorbate stays whole, and its reactions, which may lead lower, weren't searched for. In that functional it lies at -1.28 eV from the clean slab and the free adsorbate.", "series": ["Core levels after adsorption of compounds of Zr on amorphous SiO₂ with 4.1 OH per nm², changing the ligands", "Core levels after adsorption of the compounds MCl4 on amorphous SiO₂ with 4.1 OH per nm², changing the central atom M", "Core levels after adsorption of ZrCl4 on hydroxylated amorphous oxides, changing the oxide", "Core levels after adsorption of ZrCl4 on hydroxylated SiO₂, changing its form and face", "Core levels after adsorption of ZrCl4 on the metals, nitrides and oxides that meet in selective deposition, changing the surface", "Core levels after adsorption of ZrCl4 on amorphous SiO₂, changing how the surface is ended"], "slab": "The slab was cut from a glass that the learned potential PET-MAD-S 1.6 quenched from the melt, and that r²SCAN+rVV10 relaxed to zero stress. Its lower part is held, and the cut bonds there are capped with H or OH. That potential chose which silanols to condense, and annealed the top, and r²SCAN+rVV10 then chose among several forms. Here its cell has 60 O, 29 Si, 12 H, Zr and 4 Cl in all, on 1.45 nm², which makes 0.69 of the added species per nm². This is one patch of 1.5 nm² of one glass, whose sites differ from each other and from other patches'. It has strained small rings, and hollows about 5 Å deep. The clean face is metastable, as a rearranged form of a slab of 101 atoms lies about 1.6 eV lower in r²SCAN+rVV10.", "definition": "A binding energy is the energy that takes one electron out of that atom's core shell, with the other electrons relaxed and the nuclei held, as in the main line of an X-ray photoelectron spectrum (XPS). It counts from the clean face's vacuum level, with the substrate's own lines held where they are on the clean face, as spectra are aligned in practice. A measured spectrum counts from the sample's Fermi level, and so lies several eV lower, so it's the distances between the lines here, the substrate's included, that compare with one. A shift is this line less the other, so that a positive one is a higher binding energy. Its initial-state part is the change in the depth of the shell's Kohn–Sham level without a hole, and its final-state part is the rest, which is negative where the hole is better screened. Satellites, multiplets and vibrations are left out.", "method": "Plane-wave PAW DFT in VASP 6.6.1, in r²SCAN, HSE06 and PBEsol, all on that one structure, with a cutoff of 450 eV, real-space projectors, Gaussian smearing of 0.05 eV, the Γ point, and the Coulomb kernel cut off across the vacuum. The PAW files are O, Si_GW, H, Zr_sv and Cl_GW. Each energy is the difference of two self-consistent total energies, with and without the hole (ΔSCF). The hole is spherical and has no spin, and the rest of the core is frozen. The runs have no spin. The electron leaves the slab. Our own classical correction turns the thin slab, with a hole in every cell, into a thick solid with one hole. It treats the hole as a charge in a layered dielectric (after Komsa and Pasquarello, Phys. Rev. Lett. 110, 095505, 2013), whose permittivity is the slab's own answer to a field in r²SCAN. With a hole the bands' fillings are held, with few or no empty bands, so VASP's warnings of too few bands and of their order are expected. The energy is minimised until a step gains under 3 meV, or for at most 16 steps (twice, if those still gain over 30), in PBEsol from the ground state's orbitals, and then in each other functional from the last one's. That aims at the state which grows out of the ground state, though where the hole pulls an empty level down, electrons can drift into it. Charges are Bader's, from critic2, and count the hole's own. They're only a rough guide to a shift, since a hole makes its atom's basin swell, and the border between two atoms of one element moves easily. So a species' gain of Bader electrons overstates what the hole draws from the slab, most of all where its atom is bonded to the surface. A bond here is a distance within about 0.4 Å of the sum of two covalent radii.", "scale": "The calculation gives only differences, so each functional is made to match one measured line of each element, which no shift depends on: Zr 3d5/2 at 178.8 eV from the Fermi level in zirconium (as given by the X-Ray Data Booklet), with HSE06 made to match r²SCAN on ZrCl4 gas instead; Cl 2p3/2 at 207.39 eV in HCl gas (as given by Beach, 1985); O 1s at 539.9 eV in H2O gas (as given by Ozaki et al., 2016); Si 2p3/2 at 107.1 eV in SiH4 gas (our estimate from the 107.3 eV that Ozaki et al., 2016 give for Si 2p, which we take for the doublet's centre). ", "known_errors": "Our lab check was on OH, water and small molecules on oxides, half of them on TiO₂. r²SCAN missed 14 measured shifts between two lines of one element in one sample by 0.30 eV on average, or 11% of their mean size (HSE06 by 0.31 eV and PBEsol by 0.29 eV), and by 1.1 at most, and had the right sign in 14 of the 14 of 0.2 eV or more. It missed 4 distances between lines of unlike elements by 0.34 eV on average, or 0.16% (HSE06 by 0.26 eV and PBEsol by 0.53 eV), and by 0.5 at most. That met our own marks. It had no case like this one, with such a species on this sort of substrate, so these values' errors may be larger. A transition metal's own line in a compound is less sure: r²SCAN missed 6 measured shifts of Ti, Cr, Fe and Co between gases by 0.45 eV on average, or 18% (HSE06 by 0.30 eV). The scale of Zr is set in a metallic crystal, and carries over to other materials less well. On such scales r²SCAN's binding energies of gases were off from measurements by -0.1 to +0.1 eV for Sn, -1.2 to -0.3 eV for Ti, -1.1 to -0.3 eV for Cr, +0.3 to +0.4 eV for Fe and +0.2 to +0.9 eV for Co (at most 0.3%), and no other element was tested. A distance between such a line and another element's has that error too, and shifts between like compounds should be surer. On the molecules by which we chose the PAW files, r²SCAN's shifts differed on average from those of all-electron PySCF, whose whole core relaxes, by 0.05 eV for Zr (2%; 4 molecules; 0.05 eV in the final-state part alone), 0.09 eV for Cl (3%; 7 molecules; 0.03 eV in the final-state part alone), 0.03 eV for O (2%; 8 molecules; 0.05 eV in the final-state part alone) and 0.18 eV for Si (7%; 6 molecules; 0.11 eV in the final-state part alone). In tests on a few insulators and semiconductors, a line moved by 0.03 eV on average and 0.16 at most with the holes twice as far apart, at the same coverage (21 holes, in PBEsol); by 0.03 eV on average and 0.10 at most with a thicker slab (9 holes, in PBEsol); by 0.01 eV on average and 0.08 at most with a finer k-mesh (15 holes, in PBEsol); by 0.03 eV on average and 0.13 at most with a cutoff of 600 eV and exact projectors (9 holes, in r²SCAN). Between our thin slabs of one compound, the distance of the substrate's own lines from each other varies by up to about 0.4 eV (0.7 in SrTiO₃). No shift of a surface species from a free molecule was checked against measurements, and such a one also has the error of the face's vacuum level. The lines are for this coverage, and include the field of the species in the other cells. In three PBEsol tests outside metals, a quarter of the coverage moved a line by 0.14 to 0.37 eV, or 14 to 27% of the species' change to the vacuum level. A line also depends on its structure: bonds 0.02 Å shorter moved one molecule's Hf 4f by 0.22 eV.", "substrate": {"about": "Its own lines are of a hole on one atom near the clean slab's middle, which is only 5 Å under its outermost atoms, moved by their initial-state shifts to the mean of that element's atoms there.", "binding_energy_eV": {"Si 2p3/2": {"r²SCAN": 108.86, "HSE06": 108.91, "PBEsol": 108.59}, "O 1s": {"r²SCAN": 538.2, "HSE06": 538.17, "PBEsol": 538.16}}, "standard_deviation_of_those_atoms'_levels_in_r²SCAN_eV": {"Si": 0.18, "O": 0.16}, "electronic_permittivity_in_the_slab's_middle_in_r²SCAN": 2.3, "change_of_the_vacuum_level_from_the_clean_face's_in_r²SCAN_eV": 0.74}, "lines": [{"line": "Zr 3d5/2", "atom": "Zr1", "which_is": "Zr in ZrCl4, bonded to 4 Cl, and to 2 O of the surface", "atoms_like_it_with_itself": 1, "bond_lengths_ang": {"Cl": [2.33, 2.37, 2.42, 2.44], "surface O": [2.33, 2.38]}, "height_over_the_clean_face's_outermost_heavy_atom_ang": 0.7, "binding_energy_eV": {"r²SCAN": 188.18, "HSE06": 188.2, "PBEsol": 187.71}, "shifts": [{"from": "free ZrCl4's Zr bonded to 4 Cl", "eV": {"r²SCAN": -1.17, "HSE06": -1.16, "PBEsol": -1.25}, "initial-state_part_in_r²SCAN_eV": -0.42, "final-state_part_in_r²SCAN_eV": -0.75}], "in_r²SCAN": {"bader_charge_without_and_with_the_hole_e": [2.44, 2.39], "species'_gain_of_bader_electrons_with_the_hole": 0.17, "correction_for_the_hole's_images_already_included_eV": 2.44}}, {"line": "Cl 2p3/2", "atom": "Cl2", "which_is": "Cl in ZrCl4, bonded to Zr", "atoms_like_it_with_itself": 4, "bond_lengths_ang": {"Zr": [2.44]}, "height_over_the_clean_face's_outermost_heavy_atom_ang": 0.6, "binding_energy_eV": {"r²SCAN": 204.09, "HSE06": 204.1, "PBEsol": 204.09}, "shifts": [{"from": "free ZrCl4's Cl bonded to Zr", "eV": {"r²SCAN": -1.91, "HSE06": -1.93, "PBEsol": -1.92}, "initial-state_part_in_r²SCAN_eV": -1.16, "final-state_part_in_r²SCAN_eV": -0.75}], "in_r²SCAN": {"bader_charge_without_and_with_the_hole_e": [-0.66, 0.06], "species'_gain_of_bader_electrons_with_the_hole": 0.1, "range_of_the_like_atoms'_initial-state_shifts_from_this_one_eV": [-0.07, 0.36], "correction_for_the_hole's_images_already_included_eV": 2.4}}, {"line": "O 1s", "atom": "O3", "which_is": "surface O bonded to H and Si, and to Zr of the species", "atoms_like_it_with_itself": 2, "bond_lengths_ang": {"H": [0.97], "Si": [1.66], "species Zr": [2.38]}, "hydrogen_bonds": ["donated to O, 1.99 Å from the H"], "height_over_the_clean_face's_outermost_heavy_atom_ang": -1.3, "binding_energy_eV": {"r²SCAN": 538.95, "HSE06": 538.98, "PBEsol": 538.83}, "shifts": [{"from": "the substrate's own line", "eV": {"r²SCAN": 0.75, "HSE06": 0.81, "PBEsol": 0.67}, "initial-state_part_in_r²SCAN_eV": 0.75, "final-state_part_in_r²SCAN_eV": 0.0}], "in_r²SCAN": {"bader_charge_without_and_with_the_hole_e": [-1.47, -0.89], "range_of_the_like_atoms'_initial-state_shifts_from_this_one_eV": [0.0, 0.2], "correction_for_the_hole's_images_already_included_eV": 2.27}}], "agreement_of_the_functionals": {"shifts_whose_sign_they_agree_on": 3, "shifts_whose_sign_they_disagree_on": 0, "their_mean_span": "0.08 eV, or 7% of the shifts' mean size"}, "clean_face's_top_atoms'_binding_energies_in_r²SCAN_eV": ["O bonded to H and Si, 0.0 Å deep: 537.80", "O bonded to H and Si, 0.4 Å deep: 538.92", "O bonded to 2 Si, 2.8 Å deep: 538.15"], "structure": {"about": "In Å, with z along the outward normal. The atoms with lines are numbered, and the rest of the species and the slab's nearest atoms follow.", "cell_ang": [[12.048, 0.0, 0.0], [-0.184, 12.041, 0.0], [0.0, 0.0, 23.0]], "atoms": ["Zr1 0.00 0.00 0.00", "Cl2 2.22 1.00 -0.12", "O3 0.70 -1.14 -1.97", "Cl -0.96 1.54 1.47", "Cl 0.71 -1.85 1.30", "Cl -2.04 -1.06 -0.76", "H 0.01 -0.83 -2.59", "Si 1.07 -2.75 -2.19", "O -0.23 1.40 -1.85", "H -0.15 -3.27 -0.42", "H 0.66 1.81 -1.92", "O 2.60 -2.91 -1.77", "O 0.79 -3.11 -3.74", "H 3.61 3.29 -0.36", "O 0.10 -3.67 -1.27", "O -0.81 -1.18 -4.37", "Si 0.45 -2.07 -4.94", "O -2.79 1.74 -1.94", "O 3.13 2.10 -3.04", "O 1.77 -1.17 -5.17", "O 3.73 3.88 -1.11", "O -4.99 0.32 -2.00", "Si 2.85 3.59 -2.43", "O 1.25 3.73 -2.16", "Si -3.92 1.13 -2.90"]}, "run_times": ["the ground state of a slab in VASP, in PBEsol and then r²SCAN and then HSE06, with its answer to a field (106 atoms): 1,177 s on 16 vCPUs (AMD EPYC).", "a core hole of a slab in VASP, in PBEsol and then r²SCAN and then HSE06, 3 runs (106 atoms): 538 to 695 s each on 16 vCPUs (AMD EPYC)."]}